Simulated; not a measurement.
{"formula": "MgGa2Br2Cl6", "space_group": "P-3", "property": "spin–orbit splittings at the band edges", "method": {"name": "r²SCAN with spin–orbit coupling", "program": "dft", "known_error": "In our tests on 11 semiconductors with no atom heavier than tellurium, r²SCAN's split-off energies were typically 5% under the measured ones (in Carrier and Wei, arXiv:cond-mat/0403409), while its gaps are usually too narrow, and its spin splittings have had only one test against measurement (Sakano et al., arXiv:1205.3005)."}, "notes": ["The bands, and so the gap, were made self-consistent with spin–orbit coupling, with no atom moved.", "The crystal has an inversion, which with time reversal keeps every level twofold, so no band's spins are split.", "Coordinates of k are in the reciprocal axes of the conventional cell.", "The remaining notes are on the crystal's structure and ground state.", "The gap of a halide in r²SCAN+rVV10 is typically 25 to 35% too narrow, by our tests."], "structure": {"cell": {"a": 6.152, "c": 10.577}, "sites": [["Mg", "1a", 0, 0, 0], ["Ga", "2d", "1/3", "2/3", 0.2155], ["Br", "2d", "1/3", "2/3", 0.428], ["Cl", "6g", -0.0034, 0.3295, 0.1387]], "relaxed_in": "r²SCAN+rVV10", "starting_structure": "a calculated one from the Alexandria database"}, "values": {"r²SCAN_gap_without_the_coupling_eV": 3.87, "r²SCAN_gap_with_the_coupling_eV": 3.85, "valence_top_at": "near k = (0.67, −0.33, 0.17)", "conduction_bottom_at": "Γ", "valence_spin_splitting_meV": 0, "valence_spin_splitting_coefficient_α_eV_Å": 0, "conduction_spin_splitting_meV": 0, "conduction_spin_splitting_coefficient_α_eV_Å": 0}, "ground_state": {"method": "r²SCAN+rVV10", "program": "dft", "energy_above_hull_meV_per_atom": 39, "magnetic_order": "none"}, "notes_on_the_results": {"notes": ["Without the coupling, neither edge is a threefold level that lies clear of the other bands, so no split-off energy is given."]}, "run_times": {"this_property": ["r²SCAN single point, 2 runs (11 atoms): 6 s (36 k-points) and 21 s (150 k-points) on 4 vCPUs (Intel Xeon).", "r²SCAN single point with band energies, 3 runs (11 atoms, 36 k-points): from 16 s (bands at 25 k-points) to 24 s (bands at 51 k-points) on 4 vCPUs (Intel Xeon), summing to 56 s.", "r²SCAN+SOC single point with band energies (11 atoms, 36 k-points, with a search for the band edges over many further k-points): 21 s on 16 vCPUs (Intel Xeon).", "Together these used 11 vCPU-minutes."]}}